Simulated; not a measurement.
{"formula": "RbZnInI4", "space_group": "P2_1/m", "property": "electric field gradients and quadrupole couplings", "method": {"name": "r²SCAN+rVV10", "program": "dft", "known_error": "In our tests on 74 crystals, 83 quadrupole couplings of various elements lay typically 10% from the measured ones, and within 25% four times in five, though small ones can be far off."}, "notes": ["The gradients are for atoms at rest. Vzz is the tensor's principal value of largest size. A coupling is the size of eQVzz/h, for the isotope's tabulated quadrupole moment Q (Stone, IAEA, INDC(NDS)-0833, 2021). A site's number counts its element's sites in the structure's order.", "Spin–orbit coupling is left out, which can move the gradients at and beside In and I. In our tests it moved some heavy elements' by next to nothing, and Bi's in Bi₂Se₃ by over half.", "The remaining notes are on the crystal's structure and ground state.", "The gap of a halide in r²SCAN+rVV10 is typically 25 to 35% too narrow, by our tests.", "With spin–orbit coupling a gap in r²SCAN+rVV10 is usually too narrow, so it needn't be nearer the real one than the gap without."], "caution": "Some of these results are doubtful; see the notes after them.", "values": {"sites": {"Rb": {"Vzz_1e21_V_per_m2": -2.35, "asymmetry": 0.47, "isotope": "87Rb", "quadrupole_coupling_size_MHz": 7.6, "highest_NQR_line_MHz": 3.93}, "Zn": {"Vzz_1e21_V_per_m2": -1.11, "asymmetry": 0.9, "isotope": "67Zn", "quadrupole_coupling_size_MHz": 3.27, "highest_NQR_line_MHz": 0.879}, "In": {"Vzz_1e21_V_per_m2": -1.4, "asymmetry": 0.17, "isotope": "115In", "quadrupole_coupling_size_MHz": 26.2, "highest_NQR_line_MHz": 4.36}, "I1": {"Vzz_1e21_V_per_m2": 39.8, "asymmetry": 0.17, "Vzz_axis": "towards a neighbouring Zn", "isotope": "127I", "quadrupole_coupling_size_MHz": 662, "highest_NQR_line_MHz": 197}, "I2": {"Vzz_1e21_V_per_m2": 35.1, "asymmetry": 0.1, "Vzz_axis": "towards a neighbouring Zn", "isotope": "127I", "quadrupole_coupling_size_MHz": 585, "highest_NQR_line_MHz": 175}, "I3": {"Vzz_1e21_V_per_m2": 20.8, "asymmetry": 0.19, "Vzz_axis": "towards a neighbouring Zn", "isotope": "127I", "quadrupole_coupling_size_MHz": 347, "highest_NQR_line_MHz": 103}}}, "structure": {"cell": {"a": 7.558, "b": 7.926, "c": 9.888, "beta": 109.14}, "sites": [["Rb", "2e", 0.1985, 0.25, 0.0392], ["Zn", "2e", 0.7873, 0.25, 0.2177], ["In", "2e", 0.2664, 0.25, 0.5739], ["I", "2e", 0.5714, 0.25, 0.3729], ["I", "2e", 0.6291, 0.25, 0.9397], ["I", "4f", 0.0208, 0.5053, 0.2896]], "relaxed_in": "r²SCAN+rVV10", "starting_structure": "a calculated one from the Alexandria database"}, "ground_state": {"method": "r²SCAN+rVV10", "program": "dft", "energy_above_hull_meV_per_atom": 17, "magnetic_order": "none"}, "notes_on_the_results": {"notes": ["By Löwdin's projections, I1's p orbital along the axis of Vzz holds 1.69 electrons, and the two across it 1.91 each on average; I2's p orbital along the axis of Vzz holds 1.72 electrons, and the two across it 1.93 each on average; I3's p orbital along the axis of Vzz holds 1.77 electrons, and the two across it 1.84 each on average. These counts move charge from anions to cations, so they compare only between sites with like neighbours, and to about 0.03 electron. In our tests such counts followed large changes of a gradient, but not always those of about 10%.", "Where the asymmetry is near 1, Vzz's sign and axis say little."]}, "run_times": {"this_property": ["r²SCAN+rVV10 single point with electric field gradients (14 atoms, 72 k-points): 26 s on 16 vCPUs (Intel Xeon).", "r²SCAN+rVV10 single point (14 atoms, 72 k-points): 26 s on 16 vCPUs (Intel Xeon).", "Together these used 14 vCPU-minutes."]}}